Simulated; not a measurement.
{"formula": "Tm3Cu4Si4", "space_group": "Immm", "property": "relaxed structure and formation energy", "method": {"name": "r²SCAN", "program": "our DFT code", "known_error": "On compounds of trivalent lanthanides with 4f in the core in our tests, it missed measured volumes by 1.5% and five formation enthalpies by 0.1 eV per atom on average. Its competing phases and elements may have used one too. Put on one zero, their energies agreed within 0.13 meV per atom in nine of ten, but about one magnetic run in fifty ended in another state."}, "notes": ["A learned potential took the relaxation's first steps, and DFT finished it. No distortion of lower symmetry was looked for, except any that an order of spins or orbitals brings, so the crystal may be unstable against one.", "The hull is built from a list of measured and predicted phases of these elements, in the same method. Most of those were relaxed by a learned potential and then loosely by DFT, which in a few left the potential's cell as it was.", "The states at the Fermi level are averaged over about 0.1 eV.", "A label such as Tm1 counts that element's sites, in the structure's order.", "Our list of phases has no other structure of this formula, so none was compared.", "Tm is calculated as trivalent, with its 4f electrons held in the core, so their moment and levels are left out. Its PAW file is pslibrary's, regenerated with an added f projector that was set by agreement with VASP."], "values": {"formation_energy_eV_per_atom": -0.686, "energy_above_hull_meV_per_atom": 0, "band_gap_eV": 0.0, "states_at_fermi_level_per_eV_per_atom": 0.2, "unenhanced_sommerfeld_coefficient_mJ_per_K2_per_mol_of_atoms": 0.47, "density_g_per_cm3": 8.19, "volume_Å3_per_atom": 16.11, "magnetic_order_without_4f_moments": "none", "dimensions_of_bonding": 3, "is_polar": false, "nearest_neighbours_Å": {"Si–Si": 2.4, "Cu–Si": 2.42, "Tm–Si": 2.88, "Tm–Cu": 2.9}, "neighbours": {"Tm1": "6 Si (4 at 2.88 and 2 at 2.91 Å), 8 Cu at 3.30 Å and 4 Tm at 3.67 Å", "Tm2": "6 Cu (4 at 2.90 and 2 at 2.98 Å), 6 Si (2 at 2.91 and 4 at 2.94 Å) and 3 Tm (1 at 3.49 and 2 at 3.67 Å) [2 more Si at 3.44 Å]", "Cu": "4 Si (1 at 2.42, 2 at 2.46 and 1 at 2.52 Å), 1 Cu at 2.47 Å and 5 Tm (2 at 2.90, 1 at 2.98 and 2 at 3.30 Å) [2 more Cu at 3.07 Å]", "Si1": "1 Si at 2.40 Å, 2 Cu at 2.42 Å and 6 Tm (2 at 2.88 and 4 at 2.94 Å)", "Si2": "6 Cu (4 at 2.46 and 2 at 2.52 Å) and 3 Tm at 2.91 Å [2 more Tm at 3.44 Å]"}, "lowest_mixture_of_other_formulas": [{"formula": "TmCuSi", "space_group": "P6_3/mmc", "share_of_atoms": 0.545, "formation_energy_eV_per_atom": -0.728, "structure_is_from": "the Materials Project"}, {"formula": "TmCu2Si2", "space_group": "I4/mmm", "share_of_atoms": 0.455, "formation_energy_eV_per_atom": -0.612, "structure_is_from": "the Materials Project"}], "energy_above_that_mixture_meV_per_atom": -11}, "structure": {"cell": {"a": 4.069, "b": 6.466, "c": 13.468}, "sites": [["Tm", "2a", 0, 0, 0], ["Tm", "4j", 0.5, 0, 0.3705], ["Cu", "8l", 0, 0.3086, 0.3304], ["Si", "4h", 0, 0.1856, 0.5], ["Si", "4i", 0, 0, 0.2162]], "relaxed_in": "r²SCAN", "before_relaxation": {"source": "a calculated one from the Materials Project", "space_group": "Immm", "cell": {"a": 4.068, "b": 6.468, "c": 13.459}, "sites": [["Tm", "2a", 0, 0, 0], ["Tm", "4j", 0.5, 0, 0.3704], ["Cu", "8l", 0, 0.3086, 0.3304], ["Si", "4h", 0, 0.1855, 0.5], ["Si", "4i", 0, 0, 0.2162]]}}, "notes_on_the_results": {"notes": ["The formation energy is relative to hcp Tm (with weak ferromagnetic 5d moments in r²SCAN; another order or stacking of that metal may lie slightly lower), fcc Cu and diamond Si.", "The relaxed crystal is itself among the listed phases, one from the Materials Project, and the Materials Project or the COD lists a sample in its space group.", "Formation energies here have false steps from one lanthanide to the next. The energy above the hull mostly cancels these steps. These calculations overstate the lanthanides' contraction. In our r²SCAN tests against measured cells, insulators' volumes were typically 2% too large with Pr or Nd and 1 to 2% too small with Dy to Tm, against 0.5% too large with Y, La or Lu.", "No lower state came from starting with parallel spins."]}, "run_times": {"relaxation_and_ground_state": ["The learned potential PET-OMat, first guess at the structure, which DFT may not use (11 atoms): 9 s on 4 vCPUs (AMD EPYC).", "Our DFT code, r²SCAN single point, 5 runs (11 atoms): from 10 s (192 k-points, light settings) to 21 s (480 k-points) on 4 vCPUs (AMD EPYC), summing to 73 s.", "Our DFT code, r²SCAN relaxation, 2 runs (11 atoms): 9 s (240 k-points, 5 steps) and 13 s (480 k-points, 3 steps) on 16 vCPUs (AMD EPYC).", "Our DFT code, r²SCAN single point with band energies (11 atoms, 240 k-points, bands at 210 k-points): 12 s on 16 vCPUs (AMD EPYC).", "Together these used 15 vCPU-minutes."]}}